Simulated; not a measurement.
{"formula": "Ni2Rh2GeSi", "space_group": "Pmc2_1", "property": "band gap", "method": {"name": "HSE06, without phonons or spin–orbit coupling", "program": "dft", "known_error": "In our tests HSE06 closed several narrow gaps, of up to 0.3 eV, and an optical one of 0.75 eV. A zero can also be false where the real crystal has a lower symmetry."}, "structure": {"cell": {"a": 3.685, "b": 7.076, "c": 5.689}, "sites": [["Ni", "2a", 0, 0.2001, 0], ["Ni", "2b", 0.5, 0.3135, 0.2862], ["Rh", "2a", 0, 0.4327, 0.6131], ["Rh", "2b", 0.5, 0.077, 0.6914], ["Ge", "2a", 0, 0.1223, 0.3971], ["Si", "2b", 0.5, 0.3774, 0.895]], "relaxed_in": "r²SCAN", "starting_structure": "a guess, made by putting other elements into another crystal's structure, and relaxing or resizing it with learned potentials"}, "values": {"band_gap_eV": 0.0}, "ground_state": {"method": "r²SCAN", "program": "dft", "energy_above_hull_meV_per_atom": 2, "band_gap_eV": 0.0, "magnetic_order": "none"}, "run_times": {"this_property": ["HSE06 single point with band energies (12 atoms, 108 k-points, bands at 13 k-points): 43 s on 16 vCPUs (AMD EPYC)."]}}